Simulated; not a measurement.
{"step": "Ru(chd)(CO)3* → Ru(cyclo[CH2CHCHCHCHCH])(CO)3* + H*", "covered_by": "O*, 8 in the cell, or 5.0 a nm²", "abbreviations": {"chd": "1,3-cyclohexadiene, C6H8"}, "face": "Ru(0001)", "about": "Part of a network of reactions for the thermal atomic layer deposition of Ru on itself. The slab was cut from the crystal at rev-vdW-DF2's lattice (a = 2.711, c = 4.276 Å), and is 6.4 Å thick, with its lowest 50% of atoms held. In rev-vdW-DF2's tests of this slab with Cl, CO and an adatom, a finer k-mesh than the energies' moved an energy of adsorption by up to 0.01 eV (0.5%), a wider cell (where the site was the same) by 0.01 eV (0.6%), and more held layers by 0.07 eV (3.3%), where the percentages are of those energies' mean size.", "method": "Plane-wave PAW DFT in our DFT code. rev-vdW-DF2 made the structures and vibrations, from starts that learned potentials proposed, and r²SCAN+rVV10, optB88-vdW and RPBE are single points on those structures. optB88-vdW is close kin to rev-vdW-DF2, so their agreement shows little. RPBE has no dispersion, so it binds large fragments too weakly, to the slab and to each other. A star marks what is adsorbed. Energies are electronic, with no zero-point energy unless they say so. PET-MAD ran with D3 dispersion. The slab is Ru100, with its lowest 50 atoms held, in a cell of 1.59 nm² by 25 Å, with a dipole correction. Its k-mesh is 2×2 shifted for structures and 3×3 shifted for energies, which are extrapolated from a Gaussian smearing of 0.2 eV. Each energy had a search for lower electronic states. rev-vdW-DF2's also tested for a magnet, and the other methods have spin only where it found one. In a bond or a structure the slab's atoms are marked (s) and the layer's (l), and z is from the slab's highest atom under the layer alone. Atoms count as bonded within 1.22 times the sum of their covalent radii plus 0.1 Å, and hollows of different stacking aren't told apart. Wavenumbers are with the slab held still, so by the reduced mass the stretch of a bond to one of its atoms is too low, by up to about half where that atom is much the lighter. The layer is held still too, so the stretch of a heavy atom's bond to one of its light atoms can be several times too low. The layer's copies are spectators, and whatever the equation names is added to them. Every structure has that same count, which stay whole on the slab but are arranged anew, and its energy is taken against the layer alone, as its own search arranged it, which needn't be the lowest way. What is added can squeeze the spectators into the rest of a small cell, which can cost more than on a wide face at this coverage. Only a metal atom that is added, bare or in a complex, may bond to spectators, and not if one of its ligands is their like. Any other bond to one counts as another species, and so as another step. Whether such a layer would form, or last at a process's temperature, isn't tested here. Each reactant and product is at its lowest found, in a cell of its own with the whole layer. But Ru(chd)(CO)3* was sought by landing the free molecule, so a lower form may lie behind a barrier. A path may pass through such a form, and the values still count from the given one.", "the_layer_alone_in_rev-vdW-DF2": {"copies_by_their_bonds": {"O to 3 Ru": 8}}, "search": "The learned potential PET-MAD began 18 scans and 40 guesses with the bonds half made, tried tops in 64 further arrangements of the spectators, and refined the lowest. DFT tried 3 of its lowest paths, and a lower one may exist. Moves between sites, of the spectators too, are taken to be faster than the step.", "known_errors": ["Against 15 barriers of small molecules on Ru, Rh, Ir and NiAl, derived from measurements (three are those of functionals that match molecular beams, one of them RPBE), the mean absolute error was 0.41 eV (46% of the mean size) in rev-vdW-DF2, 0.50 (55%) in r²SCAN+rVV10, 0.35 (39%) in optB88-vdW and 0.16 (18%) in RPBE. On average rev-vdW-DF2 put the 7 from the gas 0.56 eV (77%) too low, the 5 splittings on the surface 0.29 eV (31%) too low and the 3 recombinations 0.28 eV (22%) too high. In rev-vdW-DF2, 29 differences between them of over 0.2 eV (0.87 on average) were 58% off, and 86% had the right sign. So rev-vdW-DF2 missed our pass mark (0.2 eV and 25%, with differences under 50% off and 85% right in sign). RPBE met it. Trends between faces are barely tested. No measured case had a halogen, a precursor or a large ligand, or was on Mo or a silicide.", "In all 26 whole reactions that were checked against tabulated enthalpies (of metal halides, carbonyls and RuO₄), all four methods put the way from the gaseous precursor to the film too far uphill, by a mean 1.6 to 1.9 eV a molecule (47% to 57% of the mean size). Their spread doesn't show this error, and how it's shared among the steps is unknown.", "That check is of clean faces. Among spectators only two values were checked, water's binding among O on Ru and CO's barrier to burning among O on Rh (with 0.44 of a layer, against the measured 0.5), and the mean absolute error was 0.18 eV (20% of the mean size) in rev-vdW-DF2, 0.33 (37%) in r²SCAN+rVV10, 0.18 (21%) in optB88-vdW and 0.27 (30%) in RPBE. These are too few for a pass.", "A lower arrangement may exist. A fragment that is no step's reactant has seldom had such a start.", "Of 161 random states and tops on covered faces, a search twice as long from another seed found one lower by over 0.1 eV for 29 (18%), by 1.12 eV at most, and only a higher one for 25. It found one for 1 of the 2 that had none.", "In 14 random cases with no spin in the narrower cells, VASP's r²SCAN+rVV10 gave the saddles' heights over their two ends within 0.008 eV of this program's on average (1.0% of their mean size), and 0.04 eV at worst."], "outcome": "The top is a saddle that was converged on DFT's forces, with a negative curvature along its mode. DFT relaxations from its two sides gave the structures before and after it. Those could stop at 0.05 eV/Å, so either may be a shelf and no true minimum.", "top_above_the_reactants_eV": {"covered": {"rev-vdW-DF2": 1.14, "r²SCAN+rVV10": 1.29, "optB88-vdW": 1.07, "RPBE": 1.2, "range": "0.22 eV, 19% of their mean size (0.22 eV without RPBE)"}, "clean": {"rev-vdW-DF2": 0.54, "r²SCAN+rVV10": 0.52, "optB88-vdW": 0.59, "RPBE": 0.92}}, "top_above_the_free_molecule_eV": {"covered": {"rev-vdW-DF2": -1.86, "r²SCAN+rVV10": -2.34, "optB88-vdW": -1.65, "RPBE": 0.93, "range": "3.27 eV, 193% of their mean size (0.69 eV without RPBE)", "signs": "differ, but only by RPBE's"}, "clean": {"rev-vdW-DF2": -3.19, "r²SCAN+rVV10": -3.87, "optB88-vdW": -2.85, "RPBE": -0.27}}, "rise_of_the_top_from_the_clean_face_eV": {"rev-vdW-DF2": 1.33, "r²SCAN+rVV10": 1.53, "optB88-vdW": 1.2, "RPBE": 1.2, "range": "0.33 eV, 25% of their mean size (0.33 eV without RPBE)", "signs": "agree"}, "entrance": "PET-MAD pressed the molecule through the layer onto the slab and lifted it off in several ways, and DFT relaxed only the highest point of the lowest one or two, with the height of its centre held and springs that keep its bonds from stretching far, which can raise it. A point whose layer then moved by over 0.8 Å is passed over, so the easiest way in may be lower. It lay 2.2 Å from the slab, and at -0.42 eV against the free molecule in rev-vdW-DF2. So no clear barrier over the gas was seen, but the potential may hide one further in. In rev-vdW-DF2 it takes 0.7 eV/Å to hold it there, so it's on a steep slope, and the top lies elsewhere.", "rates": {"about": "By transition-state theory, at kT/h over the highest in free energy of the top and the two sides, with no tunnelling, diffusion or count of equivalent paths. Where two fragments meet, a constant is per site, and is to be multiplied by both coverages. The adsorbate's atoms vibrate harmonically on a rigid slab, with imaginary modes and those under 50 cm⁻¹ raised to that, which understates the entropy of what is loosely bound. They leave out the layer's own vibrations and the entropy of its arrangements. The products apart have no energy here, so no rise to them is counted.", "°C": [200, 300, 400], "forward": {"rev-vdW-DF2_zero_point_change_to_the_top_eV": -0.18, "rev-vdW-DF2_prefactor_over_the_top_at_300_°C_per_s": "5.1e+13", "log10_rate_constant_per_s": {"rev-vdW-DF2": [3.3, 5.2, 6.6], "r²SCAN+rVV10": [1.8, 4.0, 5.5], "optB88-vdW": [4.1, 5.9, 7.1], "RPBE": [2.7, 4.7, 6.2], "range": [2.3, 1.9, 1.6], "range_without_RPBE": [2.3, 1.9, 1.6]}}, "from_the_gas": {"about": "Of an ideal gas that is trapped at every collision, and then either leaves or takes this step, on 15 sites a nm². It assumes a free way to where the path begins, which may be a ready hole in the layer, so the real chance may be orders of magnitude lower.", "collisions_per_site_and_s_at_10_Pa": [5000.0, 4500.0, 4200.0], "log10_chance_per_collision_if_the_way_in_is_free": {"rev-vdW-DF2": [0.0, 0.0, 0.0], "r²SCAN+rVV10": [0.0, 0.0, 0.0], "optB88-vdW": [0.0, 0.0, 0.0], "RPBE": [-15.8, -14.2, -13.1], "range": [15.8, 14.2, 13.1], "range_without_RPBE": [0.0, 0.0, 0.0]}}}, "in_rev-vdW-DF2": {"apart": {"Ru(chd)(CO)3*": "Ru to 3 Ru; C to 3 Ru (×3); O to 1 Ru (×3)"}, "along_the_path": {"before": {"eV_against_the_top_on_the_structures_mesh": -0.01, "parting_C8–H9_Å": 1.26, "bonded": "Ru to 3 Ru; C to 1 Ru (×3); H to 1 Ru; C to 3 Ru; O to 1 Ru"}, "top": {"eV_against_the_top_on_the_structures_mesh": 0.0, "parting_C8–H9_Å": 1.41, "bonded": "Ru to 3 Ru; C to 1 Ru (×3); H to 1 Ru; C to 3 Ru; O to 1 Ru"}, "after": {"eV_against_the_top_on_the_structures_mesh": -0.44, "parting_C8–H9_Å": 2.36, "bonded": "Ru to 4 Ru; C to 2 Ru; C to 1 Ru (×2); H to 3 Ru; C to 3 Ru; O to 1 Ru"}}, "at_the_top": {"bonds_to_the_slab_Å": {"Ru1–Ru(s)": [2.66, 2.81, 3.03], "C6–Ru(s)": [2.19], "C8–Ru(s)": [2.31], "H9–Ru(s)": [1.74], "C16–Ru(s)": [2.09, 2.09, 2.22], "O17–Ru(s)": [2.22], "C18–Ru(s)": [2.0]}, "own_bonds_Å": {"Ru1–C2": 2.17, "Ru1–C4": 2.4, "C2–C4": 1.41, "C4–C6": 1.47, "C6–C8": 1.47, "C8–C11": 1.53, "Ru1–C14": 2.18, "C2–C14": 1.44, "C11–C14": 1.51, "Ru1–C16": 2.2, "C16–O17": 1.25, "Ru1–C18": 2.02, "C18–O19": 1.21, "Ru1–C20": 1.88, "C20–O21": 1.15}, "bader_charge_e": -0.68, "bader_charges_e": {"Ru1": 0.62, "C2": -0.08, "C4": -0.08, "C6": -0.12, "C8": -0.08, "C11": 0.06, "C14": -0.09, "C16": 0.39, "O17": -1.04, "C18": 0.63, "O19": -1.1, "C20": 0.97, "O21": -1.08}, "work_function_eV": {"the_layer_alone": 5.69, "with_it": 4.88}, "wavenumbers_cm-1": "548i 57 58 65 86 96 122 127 153 173 186 222 248 275 283 328 344 368 386 401 423 432 466 482 489 493 523 541 565 592 637 800 840 846 874 911 918 948 967 990 1090 1111 1127 1146 1190 1256 1304 1344 1352 1407 1409 1425 1446 1588 1653 2002 2881 2963 2970 3000 3059 3069 3094", "to_the_nearest_spectators_Å": ["H7–O(l) 2.44", "H12–O(l) 2.80", "C16–O(l) 2.84"], "structure_Å": "Ru1 0.00 0.00 2.23; C2 0.90 0.96 3.97; H3 1.34 0.25 4.67; C4 1.69 1.55 2.96; H5 2.73 1.24 2.86; C6 1.29 2.79 2.29; H7 2.10 3.53 2.23; C8 -0.06 3.32 2.51; H9 -0.93 3.23 1.40; H10 -0.08 4.42 2.56; C11 -0.95 2.66 3.55; H12 -2.01 2.66 3.24; H13 -0.91 3.30 4.46; C14 -0.51 1.27 3.93; H15 -1.14 0.79 4.68; C16 1.60 -1.26 1.40; O17 2.52 -1.80 2.05; C18 -1.95 0.11 1.73; O19 -3.08 0.14 2.19; C20 -0.33 -1.51 3.30; O21 -0.55 -2.42 3.96; Ru(s) 0.23 -2.10 0.07; Ru(s) -1.21 0.20 -0.13; Ru(s) 1.61 0.24 -0.06; Ru(s) 0.28 2.55 0.36; Ru(s) 2.98 -2.11 -0.11; O(l) 2.92 5.58 1.18; O(l) -3.76 3.43 1.19; O(l) 0.34 -3.79 1.22"}}, "notes": ["The two faces' tops are bound in unlike ways, so their difference includes a change of path."], "run_times": ["a search for a fragment's layers with the learned potential PET-MAD (137 atoms): 3,325 s on 16 vCPUs (AMD EPYC).", "anneals by molecular dynamics, and relaxations with a learned potential, and not DFT (108 atoms): 91 s on one shared H100.", "relaxations with a learned potential, and not DFT (108 atoms): 1 s on one shared H100.", "rev-vdW-DF2 relaxation of a slab in our DFT code, 4 runs (108 atoms): 76 to 169 s each on 16 vCPUs (AMD EPYC).", "rev-vdW-DF2 single point on a slab in our DFT code, with a search for lower electronic states, 4 runs (108 to 129 atoms): 48 to 1,103 s each on 16 vCPUs (AMD EPYC).", "a search for a fragment's poses with the learned potential PET-MAD (121 atoms): 662 s on 16 vCPUs (AMD EPYC).", "a search for a step's saddles with the learned potential PET-MAD, 2 runs (121 to 129 atoms): 1,608 to 2,188 s each on 16 vCPUs (AMD EPYC).", "a search for a fragment's poses among spectators with the learned potential PET-MAD (129 atoms): 1,165 s on 16 vCPUs (AMD EPYC).", "rev-vdW-DF2 search for a saddle and its ends in our DFT code, with the learned potential PET-MAD choosing the steps (129 atoms): 1,429 s on 16 vCPUs (AMD EPYC).", "r²SCAN+rVV10 single point on a slab in our DFT code, with a search for lower electronic states, 2 runs (108 to 129 atoms): 403 to 547 s each on 16 vCPUs (AMD EPYC).", "optB88-vdW single point on a slab in our DFT code, with a search for lower electronic states, 2 runs (108 to 129 atoms): 111 to 158 s each on 16 vCPUs (AMD EPYC).", "RPBE single point on a slab in our DFT code, with a search for lower electronic states, 2 runs (108 to 129 atoms): 74 to 140 s each on 16 vCPUs (AMD EPYC).", "rev-vdW-DF2 force constants of an adsorbate by finite differences in our DFT code, 4 runs (129 atoms): 1,081 to 1,375 s each on 16 vCPUs (AMD EPYC)."]}